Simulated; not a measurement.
{"formula": "Ag2GaBO4", "space_group": "I-4", "property": "point defect", "of": {"defect": "interstitial O"}, "method": {"name": "HSE06 supercell at one k-point, with the atoms held where r²SCAN left them after a search in PBEsol, and corrected for its size, with a higher spin's energy counted from its closed shell's by a second code", "program": "VASP 6.6.1, with our DFT code for the band gap and the permittivities, our DFT code for the energy of a higher spin against its closed shell, and pydefect 0.10.1 for the correction", "known_error": "This sort of defect wasn't checked systematically, but donors' levels deeper than 0.1 eV were 0.3 eV from measured ones on average, and anion vacancies' 0.5 eV. None of those checks against measurement had a state whose energy was counted from its closed shell's by a second code, as one is here."}, "notes": ["Charges from 0 to −2 were calculated, in a supercell of 64 atoms whose images lie 9.8 Å apart. There, at one mean-value k-point, away from Γ, VASP relaxed ten defect structures with PBEsol, and then, with r²SCAN, the best at each charge that the defect held. A relaxation stops, often at its first step in the second functional, once it is predicted to gain under 4 meV more in the first or 8 meV in the second, and that gain is counted. One that runs out of steps may have up to 50 meV left. The size correction (after Kumagai and Oba) uses a static permittivity of 10.7 to 11.7 by axis.", "The remaining notes are on the crystal's structure and ground state.", "r²SCAN puts Cu's and Ag's filled d levels too high, so such a compound's gap is typically 0.8 to 1.5 eV too narrow, and can close."], "structure": {"cell": {"a": 4.894, "c": 7.507}, "sites": [["Ag", "2a", 0, 0, 0], ["Ag", "2c", 0, 0.5, 0.25], ["Ga", "2b", 0, 0, 0.5], ["B", "2d", 0, 0.5, 0.75], ["O", "8g", 0.1277, 0.2842, 0.6385]], "relaxed_in": "r²SCAN", "starting_structure": "a calculated one from the Alexandria database"}, "values": {"host_band_gap_eV": 2.07, "stable_charges": [0, -1], "further_charges_may_be_stable": true, "transition_levels": [{"charges": "0/-1", "above_valence_band_eV": 1.12, "below_conduction_band_eV": 0.95}]}, "ground_state": {"method": "r²SCAN", "program": "our DFT code", "energy_above_hull_meV_per_atom": 77, "magnetic_order": "none"}, "notes_on_the_results": {"notes": ["VASP then ran HSE06 on four of the defect's structures and on the perfect cell, with the atoms held. Those are the states that were stable in r²SCAN or might become so, and the hybrid hasn't tested any other charge. The valence-band top is the perfect cell's highest level, moved by r²SCAN's step from its k-point to the true top, and the gap of 2.1 eV is HSE06's by our DFT code.", "As the Fermi level rises through the gap, the defect's charge goes from 0 to −1. (0/−1) lies 1.12 eV above the valence-band top and 0.95 eV below the conduction-band bottom. No positive state was found to be stable in the gap.", "At a charge of −1, with one unpaired electron and 72% of the atoms' spin on one O and one Ag, it has 1 Ga at 1.94 Å and 2 Ag at 1.97 to 2.05 Å. At a charge of 0, with two unpaired electrons and 57% of the atoms' spin on one O and one Ag, it has 2 Ag at 1.99 to 2.07 Å, 1 Ga at 2.05 Å and 1 O at 2.38 Å.", "Where a closed shell's last filled and first empty orbitals lay close in energy and were at least partly localised, our DFT code relaxed it in r²SCAN both without spin and as a triplet. For the charge of 0, where they lay 0.34 eV apart, the triplet was then relaxed in VASP too, and there it lies 0.03 eV lower than the closed shell, and so takes its place. So the spin at 0 is unsure in r²SCAN. Our DFT code then ran HSE06 on both spins, each held at its own structure in r²SCAN. The higher spin's energy is VASP's for the closed shell plus our DFT code's difference, and its atoms' spins are our DFT code's, by Hirshfeld's partition. In HSE06 the triplet at 0 is 0.23 eV lower than the closed shell, and takes its place. No state with opposed spins and no net moment was sought.", "No run was made at a positive charge, since the search stops where PBEsol shows no level of the defect's own for more holes, so such a state isn't ruled out.", "Each charge's spin was chosen at a k-point that splits degenerate levels, and in PBEsol unless another came close there or a triplet was run as above, so a higher one may be the true one. Only its likeliest places were calculated, so a lower one may have been missed. Only the nearest neighbours are listed, so longer bonds may be left out."]}, "run_times": {"this_property": ["Our DFT code, r²SCAN single point (8 atoms, 5×5×5 k-mesh): 5 s on 4 vCPUs (Intel Xeon 6975P-C).", "Our DFT code, HSE06 single point with band energies (8 atoms, 6×6×6 k-mesh, bands at 2 k-points): 30 s on 16 vCPUs (AMD EPYC).", "Our DFT code, r²SCAN single point with band energies (8 atoms, 6×6×6 k-mesh, bands at 4 k-points): 11 s on 4 vCPUs (Intel Xeon Platinum 8175M).", "Our DFT code, r²SCAN DFPT Γ-point phonons, permittivity and Born charges with their ground state (8 atoms, 245 k-points, further k-points of its own for the field's response): 1.9 min on 4 vCPUs (Intel Xeon 6975P-C).", "pydefect, finite-size charge corrections, 16 runs: 2 to 3 s each on 4 vCPUs, summing to 33 s.", "Our DFT code, r²SCAN relaxation of a supercell's atoms, to compare its spins, 2 runs (65 atoms, 1 k-point): 88 s (2 steps) and 7.2 min (spin-polarised, 6 steps) on 4 vCPUs (Intel Xeon).", "Our DFT code, HSE06 single point of a supercell, to compare its spins, 2 runs (65 atoms, 1 k-point): 2.3 min and 3.5 min (spin-polarised) on 4 vCPUs (Intel Xeon).", "Its runs, timed or not, include those on the perfect crystal, and the semilocal search for the defect's structures."]}}